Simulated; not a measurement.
{"formula": "LaRh2Sn2", "space_group": "P4/nmm", "property": "phonon-limited electrical resistivity", "method": {"name": "Harmonic phonons and their coupling to the electrons by linear response in r²SCAN, without spin–orbit coupling, and then the Boltzmann equation, whose result our own script scales to the converged plasma energy", "program": "dft", "known_error": "In our tests it gave 0.35 to 1.6 times the measured resistivities of 37 compounds, and typically 0.85 times."}, "notes": ["The mesh of phonons stands for a supercell 13 Å wide. The electrons' smearing of 0.4 eV, with which the phonons were calculated, can hide a weak charge-density wave. For the sums over the Fermi surface, the phonons and their coupling were interpolated onto a much denser mesh.", "The resistivity that is given without an axis is the inverse of the conductivity's mean over directions, the mean free path is a mean too, and the plasma energy a root mean square.", "In our tests on 20 superconductors, λ in r²SCAN was typically 1.5 times the value inferred from experiment."], "caution": "Some of these results are doubtful; see the notes after them.", "structure": {"origin_choice": 2, "cell": {"a": 4.511, "c": 10.726}, "sites": [["La", "2c", 0.25, 0.25, 0.2497], ["Rh", "2a", 0.75, 0.25, 0], ["Rh", "2c", 0.25, 0.25, 0.6313], ["Sn", "2b", 0.75, 0.25, 0.5], ["Sn", "2c", 0.25, 0.25, 0.8727]], "relaxed_in": "r²SCAN", "starting_structure": "a calculated one from the Open Quantum Materials Database"}, "values": {"resistivity_300K_microohm_cm": 42, "resistivity_by_axis_300K_microohm_cm": {"a": 32, "c": 110}, "resistivity_rise_300K_percent_per_K": 0.34, "resistivity_77K_microohm_cm": 8.6, "resistivity_of_8nm_wire_along_best_of_three_axes_300K_microohm_cm": 42, "current_weighted_mean_free_path_300K_nm": 3.8, "drude_lifetime_300K_fs": 7.5, "electronic_thermal_conductivity_by_wiedemann_franz_300K_W_per_m_K": 18, "plasma_energy_eV": 4.0, "plasma_energy_by_axis_eV": {"a": 4.5, "c": 2.5}, "root_mean_square_fermi_speed_1e6_m_per_s": 0.45, "states_of_both_spins_at_fermi_level_per_eV_per_atom": 0.64, "electron_phonon_coupling_lambda": 0.54, "transport_electron_phonon_coupling": 0.56, "phonon_energy_below_which_half_of_the_transport_coupling_lies_meV": 9.0, "phonon_energy_below_which_half_of_the_resistivity_at_77K_lies_meV": 8.0}, "ground_state": {"method": "r²SCAN", "program": "dft", "energy_above_hull_meV_per_atom": 0, "magnetic_order": "none"}, "notes_on_the_results": {"notes": ["In μΩ cm, the resistivity is 1207 times the transport coupling, λ_tr, over the square of the plasma energy in eV, times 0.98 for how fully 300 K excites the phonons, and times 0.98 for the rest: the current favours the states that scatter least, and the bands change within kT of the Fermi level. The rise with temperature and the value at 77 K are by Ziman's formula, which at 77 K lay 10 to 80% above the full Boltzmann equation in our tests.", "The wire is a square one along a, the best of three directions at right angles, whose walls scatter every electron diffusely. Wires in other directions may differ: in our two tests on cubic metals, they gave up to 7% more in NiAl, and about twice as much in ReO₃.", "The mean free path isn't scaled to the converged plasma energy, and its convergence with the mesh for the Fermi surface wasn't checked. With an eighth of the points on the mesh for the Fermi surface, the resistivity comes out within 1%, and the wire's differs by under 1%. The full mesh's density of states is within 3% of the converged one. The phonons' own mesh wasn't refined. At q = (0, 0, 0.5), q = (0.5, 0, 0.5) and q = (0.5, 0.5, 0.5) in the reciprocal axes of the cell that is given, where a distortion would double the primitive cell, the phonons are merely interpolated, so an instability there could be missed."]}, "run_times": {"this_property": ["r²SCAN single point, 2 runs (10 atoms): 9 s (75 k-points) and 20 s (384 k-points) on 4 vCPUs (Intel Xeon).", "r²SCAN relaxation (10 atoms, 192 k-points, 2 steps): 6 s on 16 vCPUs (Intel Xeon).", "r²SCAN DFPT electron–phonon coupling with its ground state, Boltzmann resistivity and Eliashberg equations (10 atoms, 216 k-points, 8-point q-mesh, 4,096-point fine k- and q-mesh): 38 min on 60 vCPUs (Intel Xeon).", "Together these used 38 vCPU-hours."]}}